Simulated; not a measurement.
{"formula": "Sc2SbAs", "space_group": "P6_3/mmc", "property": "a calculation that gave no result", "of": {"calculation": "a search for hops in a learned potential", "settings": {"ion": "Sc", "by": "vacancy"}}, "method": {"name": "a search for hops in a learned potential, for the crystal as relaxed in r²SCAN", "program": "UPET 0.3.1, and the DFT code"}, "structure": {"cell": {"a": 3.996, "c": 13.322}, "sites": [["Sc", "4f", "1/3", "2/3", 0.6133], ["Sb", "2c", "1/3", "2/3", 0.25], ["As", "2a", 0, 0, 0]], "relaxed_in": "r²SCAN", "starting_structure": "a calculated one from the Alexandria database"}, "ground_state": {"method": "r²SCAN", "program": "dft", "energy_above_hull_meV_per_atom": 9, "magnetic_order": "none"}, "notes_on_the_results": {"notes": ["No barrier is given for Sc by vacancies, since the lowest path that was found between Sc's own sites needs a hop of 4.00 Å, while Sb's lie 2.94 Å from them, so that a cycle of jumps through those, which isn't tried, may be lower. So DFT had no sound path to calculate. The search ran in the learned potential PET-MAD, in a supercell of 72 atoms that repeats every 12.0 Å, with the crystal's lattice held. The vacancy and its saddles were then relaxed again in a cell of 216 atoms (17.9 Å), whose energies are given. Energies are counted from the vacancy's lowest form. The lowest hops are one of 4.00 Å along a, with its saddle at 2.25 eV; one of 3.80 Å, at 2.28 eV; one of 3.64 Å along c, at 2.62 eV. Of 4 candidate hops, 3 were followed to a saddle. As the potential relaxes them, without DFT, the hops that it followed to a saddle cross the crystal in the ab plane at 2.25 eV, which fails a check and may be far off. That figure doesn't count as a value. Every barrier, place, length and energy here, but the perfect crystal's, comes from structures that the learned potential relaxed and DFT didn't. Within one search, any second potential only recalculates the energies, with no atom moved, and its figures aren't given here."]}, "run_times": {"this_calculation": ["The learned potential PET-MAD, relaxations and nudged elastic bands for a vacancy's hops, then single points of the smaller cell in PET-OMat (71 atoms, at least 3 paths, minima and saddles relaxed again with 215 atoms): 87 s on 16 vCPUs (AMD EPYC)."]}}